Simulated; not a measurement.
{"formula": "Ba5As3", "space_group": "P6_3/mcm", "property": "surface energy and band edges", "of": {"face": "(0 0 0 1)", "terminations": ["Ba3As3, with 2 Ba at 1.90 Å beneath it as cut", "2 Ba, with Ba3As3 at 1.90 Å beneath it as cut"]}, "method": {"name": "r²SCAN+rVV10 on a slab", "program": "dft"}, "notes": ["The cut breaks 7.7 Ba–As (3.48 Å) bonds per nm², besides 7.7 Ba–As (4.01 Å) contacts, for the two new faces together.", "The slab's two sides differ, so its energy and stress are their means, and any pair of numbers is in the order of the terminations.", "The slab is bare and stoichiometric. A learned potential (PET-OMat) chose its cut.", "The remaining notes are on the crystal's structure and ground state.", "r²SCAN+rVV10 can choose the wrong magnetic order, or give one to a crystal that really has none."], "caution": "Some of these results are doubtful; see the notes after them.", "values": {"mean_surface_energy_J_per_m2": null, "ionisation_energy_eV": null, "electron_affinity_eV": null}, "structure": {"cell": {"a": 9.472, "c": 7.598}, "sites": [["Ba", "4d", "1/3", "2/3", 0], ["Ba", "6g", 0.2574, 0, 0.25], ["As", "6g", 0.6079, 0, 0.25]], "relaxed_in": "r²SCAN+rVV10", "starting_structure": "a calculated one from the Materials Project", "slab": {"atoms": 48, "thickness_A": 22.8, "surface_cell": {"a": 9.47, "b": 9.47, "gamma": 120.0}}}, "ground_state": {"method": "r²SCAN+rVV10", "program": "dft", "energy_above_hull_meV_per_atom": 0, "magnetic_order": "ferromagnetic", "kind_of_order_is_decided_in_this_method": false}, "notes_on_the_results": {"notes": ["As cut, the slab seems to have an electric field inside, from a polar cut or from charge that passes between its sides, and it wasn't relaxed. Another termination of this face needn't have one. Such a field tilts a slab's levels, and makes its energy depend on its thickness. So its figures are unreliable, and none is given as a value.", "The remaining notes are on the crystal's structure and ground state.", "The magnetic order is undecided, since a rougher run with opposed spins, which are slight within the atomic spheres, ended near or below parallel spins and wasn't followed up.", "In r²SCAN+rVV10, a gap as narrow as this crystal's is often half the real one, or less."], "on_the_method": {"known_error": "None applies, since it gives no value."}}, "run_times": {"this_property": ["The learned potential PET-OMat, first guess at the structure, which DFT may not use (16 atoms): 9 s on 4 vCPUs (AMD EPYC).", "The learned potential PET-OMat, screening and relaxations of candidate slabs, 4 runs (at most 96 atoms): from 75 s (1 face) to 7.0 min (12 faces) on 16 vCPUs, summing to 12 min.", "r²SCAN+rVV10 single point, 20 runs (spin-polarised): from 21 s (16 atoms, 63 k-points) to 4.2 min (48 atoms, 30 k-points, cell with vacuum) on 16 vCPUs (AMD EPYC), summing to 33 min.", "r²SCAN+rVV10 single point (16 atoms, 45 k-points, spin-polarised): 29 s on 4 vCPUs (AMD EPYC).", "r²SCAN+rVV10 single point, 4 runs (spin-polarised, cell with vacuum): from 4.0 min (96 atoms, 24 k-points) to 7.5 min (80 atoms, 32 k-points) on 32 vCPUs (AMD EPYC), summing to 20 min.", "r²SCAN+rVV10 relaxation in a fixed cell, 11 runs (spin-polarised, cell with vacuum): from 39 s (32 atoms, 16 k-points, 2 steps) to 8.0 min (80 atoms, 6 k-points, 5 steps) on 16 vCPUs (AMD EPYC), summing to 32 min.", "r²SCAN+rVV10 relaxation in a fixed cell (80 atoms, 15 k-points, spin-polarised, cell with vacuum, 4 steps): 6.2 min on 32 vCPUs (AMD EPYC).", "HSE06 single point with band energies, 2 runs (16 atoms, 3×3×3 k-mesh, spin-polarised): 94 s (bands at 3 k-points) and 1.8 min (bands at 4 k-points) on 16 vCPUs (AMD EPYC).", "r²SCAN+rVV10 single point with band energies, 2 runs (16 atoms, bands at 1 k-point, spin-polarised): 24 s (3×3×3 k-mesh) and 32 s (36 k-points) on 4 vCPUs (AMD EPYC).", "HSE06 single point, unfinished (32 atoms, 9 k-points, spin-polarised, cell with vacuum): 5.0 h on 16 vCPUs (AMD EPYC).", "HSE06 single point, 2 runs (32 atoms, 6 k-points, spin-polarised, cell with vacuum): 34 to 43 min each on 32 vCPUs (AMD EPYC).", "Together these used 156 vCPU-hours.", "These runs were for 6 cuts of its faces together."]}}